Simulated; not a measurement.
{"formula": "KAl2(PO4)2(OH)·4H2O", "space_group": "Pba2", "property": "band gap under pressure", "method": {"name": "r²SCAN+rVV10, from cells of slightly less and more volume with the shape and atoms relaxed, at 0 K", "program": "dft", "known_error": "In our tests of r²SCAN on nine mostly stiff crystals without moments, the gap's dE/d ln V was on average 1.0 eV from the measured one and its dE/dP 7 meV per GPa, though a soft crystal's error per GPa can be many times that."}, "notes": ["Its molecules, chains or layers are only weakly bound to one another, so the modulus, and any slope per GPa, is rough.", "The remaining notes are on the crystal's structure and ground state.", "The gap in r²SCAN+rVV10 is typically 20 to 30% too narrow, by our tests."], "structure": {"cell": {"a": 9.239, "b": 9.784, "c": 5.455}, "sites": [["K", "2a", 0, 0, -0.0121], ["Al", "4c", 0.143, 0.3916, 0.0412], ["H", "2b", 0, 0.5, 0.3631], ["H", "4c", 0.0153, 0.7354, 0.3512], ["H", "4c", 0.1501, 0.2217, 0.3891], ["H", "4c", 0.2091, 0.8759, 0.4342], ["H", "4c", 0.2381, 0.5325, 0.4114], ["P", "4c", 0.1466, 0.6744, 0.7867], ["O", "2b", 0, 0.5, 0.1868], ["O", "4c", 0.0195, 0.3294, 0.8025], ["O", "4c", 0.0753, 0.2425, 0.2644], ["O", "4c", 0.1854, 0.7045, 0.5169], ["O", "4c", 0.2141, 0.5361, 0.8564], ["O", "4c", 0.202, 0.7867, 0.9573], ["O", "4c", 0.2288, 0.9519, 0.3199]], "relaxed_in": "r²SCAN+rVV10", "starting_structure": "a calculated one from the Materials Project"}, "values": {"gap_slope_with_pressure_meV_per_GPa": 78.7, "gap_slope_with_log_volume_eV": -4.67, "least_direct_gap_slope_with_log_volume_eV": -4.67, "hydrostatic_bulk_modulus_GPa": 59.4}, "ground_state": {"method": "r²SCAN+rVV10", "program": "dft", "energy_above_hull_meV_per_atom": 0, "band_gap_eV": 5.62, "magnetic_order": "none"}, "notes_on_the_results": {"notes": ["With 2% less and more volume (steps of 0.02 in ln V), and the shape and atoms relaxed, the pressure changes by +1.24 and −1.13 GPa, which is a bulk modulus of 59.4 GPa. Each 1% of volume changes a by 0.37%, b by 0.16% and c by 0.47%.", "The r²SCAN+rVV10 gap changes by +94 meV when squeezed and by −93 meV when stretched, so dE/d ln V is −4.67 eV and dE/dP is 78.7 meV per GPa.", "The gap stays direct, so the least direct gap has nearly the same slope."]}, "run_times": {"this_property": ["r²SCAN+rVV10 relaxation in a fixed cell, 6 runs (54 atoms, 90 k-points): from 32 s (1 step) to 91 s (6 steps) on 16 vCPUs (AMD EPYC), summing to 6.0 min.", "r²SCAN+rVV10 single point with band energies, 3 runs (54 atoms, 24 k-points, bands at 52 k-points): 30 to 32 s each on 16 vCPUs (AMD EPYC), summing to 93 s.", "Together these used 2.0 vCPU-hours."]}}